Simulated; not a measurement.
{"material": "amorphous SiO₂/largely crystalline HfO₂ with an oxide layer of Mo", "family": "dipole layers between amorphous silica and largely crystalline hafnia", "design": {"dopant": "Mo", "codopant": null, "share": 50}, "added_cations_1e14_per_cm2": {"Mo": 7.26}, "method": "Learned potentials made this structure. NEP89 quenched the two films, and PET-MAD relaxed them, and then, with every mass set to 25 u, melted the middle of the stack at 5000 K, held it at 3200 K for 4.5 ps, cooled it to 1400 K in 9 ps and then to 100 K, and relaxed it. r²SCAN at 500 eV (PAW, Γ point, dipole correction) then relaxed it for up to 12 steps, towards 0.12 eV/Å. Atoms tagged 0 stayed where the potentials put them, and those tagged 2 moved as one body. The undoped stacks' and crystalline oxides' values were calculated beforehand in the DFT code, with the same PAW files. A threshold shift is the vacuum step of a blank, which is the same stack with a layer of HfO₂, less this stack's.", "check_against_measurements": "This method missed its check: for six elements, differences between mean shifts were 0.32 V off, where 0.25 was allowed and predicting no change gives 0.44. That supports a large change's direction, and not its size. The other quantities are unchecked. No measured shift was compared for Mo.", "limits": "There is no silicon channel, gate metal or fixed charge, and the layer was put at the interface by hand. The potentials have no explicit long-range electrostatics. PET-MAD's energies favour large dipoles more than r²SCAN's do, so it probably exaggerates differences between layers. The slab's free faces can set its gap. The melt's height is fixed by an assumed volume for each oxide, which the added thickness mostly repeats.", "note": "This is one small glass. Its step scatters from glass to glass by 0.6 to 1.2 V, depending on the layer, so only the mean of many is a prediction. A state's shares are as the DFT code divides it among the atoms, and another division would give other shares.", "zero_of_the_shifts": "The blank only adds HfO₂ to HfO₂, which should shift nothing, yet its vacuum step lies 0.26 ± 0.05 V from that of the stack with no layer, for an unknown cause. So the zero of these shifts is unsure by about that much, and those from the blank were mostly more negative than the measured ones. This layer's mean shift is negative from the blank and positive from the stack with no layer, so the calculation doesn't show which way it moves a threshold.", "threshold_shift_of_all_cells_V": {"mean": -0.252, "standard_error": 0.083, "cells": 124, "mean_from_the_stack_with_no_layer": 0.008}, "r2SCAN": {"vacuum_step_hafnia_less_silica_eV": -1.484, "slab_gap_eV": 1.911, "highest_filled_state_shares": {"O": 0.95, "Si": 0.0, "Hf": 0.05, "Mo": 0.0}, "lowest_empty_state_shares": {"O": 0.37, "Si": 0.0, "Hf": 0.03, "Mo": 0.6}, "threshold_shift_V": 0.477, "largest_force_left_eV_per_angstrom": 0.083, "dopants": {"Mo": {"effective_coordination_number": 4.09, "oxygen_bond_angstrom": 1.79, "share_of_its_oxygens_on_Si": 0.06, "share_of_its_oxygens_on_Hf": 0.65}}, "Si_O_Si_bridges": 45, "oxygens_on_one_Si": 6, "O_O_bonds": 0}, "structure_from_the_learned_potentials": {"cell_angstrom": [10.5, 10.5, 31.0], "elements": "O Si O Si O O O O O O Si O Si O O O O Si O Si O O O Si O O Si O O O O Si Si Si O O Si O Si O O O O O O O Si Si Si O Si O Si Si O Si O O O O Si O Si Si O O O O O O Si O O Hf O O Hf Hf Hf Hf O Hf O O Hf O Hf Hf Hf Hf O Hf O O O Hf O O Hf Hf O O O O O O O O O O O Hf Hf O O O O O Hf O Hf Hf O Hf Hf O O O Hf O O O O O O O Hf O O O O O O O Mo Mo O Mo O Mo Mo O O O O O Mo O O O O O O O O O O O O O O O O Mo Mo O", "tags": "01110011101001001010010001100110000011100011000111010000011110111111101121121222211212222111122112211222212212121121222121121112222112111112121111111111111111111111111111111111", "positions_angstrom": [[3.092, 1.121, 7.699], [0.242, 8.686, 11.573], [5.489, 5.873, 9.621], [5.747, 9.0, 10.983], [2.183, 6.984, 5.908], [3.866, 6.94, 7.948], [1.616, 2.272, 9.587], [10.288, 7.788, 10.315], [2.721, 0.991, 11.566], [9.058, 6.115, 8.617], [2.768, 9.991, 10.892], [5.565, 9.463, 7.541], [1.804, 0.98, 8.664], [0.578, 5.293, 10.275], [3.583, 2.873, 5.885], [0.832, 9.074, 6.546], [8.636, 1.49, 10.415], [8.568, 6.41, 7.107], [1.977, 10.117, 9.487], [7.041, 9.083, 8.102], [3.903, 4.361, 8.182], [7.491, 5.968, 11.508], [1.005, 6.893, 8.219], [4.42, 4.039, 6.668], [9.868, 6.897, 6.217], [5.493, 7.526, 11.63], [5.489, 0.49, 13.198], [9.535, 0.22, 5.538], [8.294, 2.97, 8.167], [0.333, 2.096, 11.874], [4.276, 9.552, 10.571], [8.001, 0.454, 6.071], [0.483, 0.132, 6.273], [3.167, 1.306, 6.094], [6.786, 10.088, 5.333], [8.024, 4.979, 6.484], [1.89, 5.217, 11.246], [5.228, 4.68, 11.894], [6.043, 3.254, 11.852], [7.524, 7.674, 7.348], [7.779, 2.079, 5.892], [0.487, 0.898, 7.72], [6.804, 8.967, 9.724], [7.43, 3.581, 12.655], [7.997, 10.326, 7.6], [5.934, 3.531, 6.874], [3.774, 6.914, 6.304], [8.068, 2.884, 9.795], [1.785, 2.269, 11.194], [1.872, 8.929, 11.721], [7.532, 3.424, 6.816], [2.196, 7.828, 14.437], [3.947, 5.738, 9.055], [5.308, 9.598, 5.944], [4.627, 8.132, 5.592], [0.841, 7.464, 6.695], [4.285, 0.281, 5.526], [8.918, 1.141, 13.158], [6.274, 10.029, 12.143], [10.068, 10.121, 11.321], [9.585, 1.091, 11.651], [4.343, 5.45, 5.84], [10.453, 6.487, 9.381], [5.904, 6.016, 11.18], [6.493, 2.951, 10.288], [1.702, 5.984, 12.615], [2.362, 3.699, 11.597], [3.016, 5.919, 10.322], [6.159, 0.637, 14.648], [1.712, 0.873, 5.461], [8.417, 4.727, 12.005], [5.3, 1.976, 12.526], [3.703, 3.114, 23.66], [4.312, 2.76, 18.122], [0.302, 3.176, 20.192], [8.904, 8.36, 25.615], [3.928, 10.141, 21.53], [10.2, 3.109, 25.243], [2.289, 8.362, 24.142], [4.952, 3.11, 25.245], [6.424, 10.11, 23.853], [6.461, 1.354, 20.145], [6.094, 1.407, 18.086], [8.953, 6.609, 23.657], [9.061, 10.314, 21.632], [8.903, 1.362, 25.615], [10.2, 6.609, 25.243], [10.202, 10.109, 25.244], [7.538, 1.36, 24.139], [1.481, 8.417, 20.246], [4.826, 5.271, 20.968], [0.295, 6.476, 13.915], [2.554, 6.536, 19.89], [8.952, 10.108, 23.658], [3.655, 8.363, 25.618], [1.041, 5.036, 20.539], [4.033, 10.176, 13.501], [3.654, 4.866, 25.619], [2.288, 4.863, 24.143], [1.221, 1.38, 20.441], [7.339, 7.012, 20.068], [0.845, 4.86, 25.665], [3.654, 1.363, 25.618], [8.904, 4.861, 25.616], [1.175, 6.612, 23.854], [0.097, 7.0, 20.642], [8.954, 3.11, 23.657], [6.097, 8.359, 25.663], [3.648, 0.735, 17.755], [6.426, 3.109, 23.854], [5.456, 8.489, 21.82], [4.952, 10.109, 25.244], [3.906, 3.068, 21.458], [8.07, 8.402, 21.961], [6.096, 1.359, 25.666], [10.256, 1.457, 21.86], [1.175, 3.11, 23.856], [1.175, 10.112, 23.855], [7.539, 4.86, 24.139], [7.738, 1.408, 21.929], [2.287, 1.361, 24.143], [8.789, 6.378, 21.531], [8.737, 5.652, 17.433], [7.538, 8.36, 24.14], [6.489, 1.843, 16.183], [8.997, 4.971, 19.884], [5.07, 1.333, 21.718], [3.703, 10.111, 23.659], [4.951, 6.609, 25.243], [6.424, 6.609, 23.852], [3.704, 6.613, 23.659], [7.686, 4.759, 22.051], [6.883, 3.846, 17.738], [0.846, 8.36, 25.667], [0.863, 0.94, 18.287], [2.559, 1.361, 21.992], [9.114, 3.222, 21.527], [2.436, 4.514, 21.851], [6.983, 6.988, 15.505], [0.846, 1.359, 25.667], [9.739, 3.159, 17.436], [6.096, 4.859, 25.665], [5.319, 10.036, 19.924], [2.504, 8.604, 21.918], [8.337, 7.236, 16.499], [2.121, 10.389, 17.702], [8.143, 2.606, 19.703], [8.458, 4.053, 18.396], [2.842, 2.662, 19.753], [6.532, 8.571, 20.428], [3.132, 9.217, 14.829], [1.018, 4.991, 18.297], [5.321, 3.021, 19.916], [5.142, 7.62, 19.208], [9.518, 5.182, 13.073], [4.233, 4.93, 18.24], [9.216, 1.865, 14.841], [8.753, 0.672, 15.988], [0.964, 5.14, 15.537], [7.723, 10.028, 20.088], [9.845, 7.445, 15.524], [0.299, 2.525, 15.203], [4.896, 2.844, 16.206], [2.392, 3.085, 17.01], [8.889, 4.028, 10.601], [8.013, 8.51, 17.604], [10.243, 4.899, 22.042], [1.944, 10.285, 15.834], [10.212, 8.06, 12.93], [0.124, 9.889, 20.465], [1.832, 8.673, 18.153], [2.598, 10.275, 19.918], [4.26, 8.737, 15.972], [0.924, 3.993, 16.859], [4.288, 6.096, 19.558], [7.934, 3.03, 15.231]]}, "structure_after_r2SCAN": {"cell_angstrom": [10.5, 10.5, 31.0], "elements": "O Si O Si O O O O O O Si O Si O O O O Si O Si O O O Si O O Si O O O O Si Si Si O O Si O Si O O O O O O O Si Si Si O Si O Si Si O Si O O O O Si O Si Si O O O O O O Si O O Hf O O Hf Hf Hf Hf O Hf O O Hf O Hf Hf Hf Hf O Hf O O O Hf O O Hf Hf O O O O O O O O O O O Hf Hf O O O O O Hf O Hf Hf O Hf Hf O O O Hf O O O O O O O Hf O O O O O O O Mo Mo O Mo O Mo Mo O O O O O Mo O O O O O O O O O O O O O O O O Mo Mo O", "tags": "01110011101001001010010001100110000011100011000111010000011110111111101121121222211212222111122112211222212212121121222121121112222112111112121111111111111111111111111111111111", "positions_angstrom": [[3.092, 1.121, 7.699], [0.26, 8.634, 11.609], [5.491, 5.861, 9.619], [5.745, 8.971, 10.98], [2.183, 6.984, 5.908], [3.866, 6.94, 7.948], [1.602, 2.253, 9.607], [10.302, 7.696, 10.383], [2.717, 0.952, 11.572], [9.058, 6.115, 8.617], [2.765, 9.96, 10.881], [5.565, 9.463, 7.541], [1.804, 0.98, 8.664], [0.599, 5.221, 10.221], [3.583, 2.873, 5.885], [0.832, 9.074, 6.546], [8.666, 1.454, 10.395], [8.568, 6.41, 7.107], [1.976, 10.109, 9.48], [7.041, 9.083, 8.102], [3.903, 4.361, 8.182], [7.496, 5.936, 11.498], [1.005, 6.893, 8.219], [4.42, 4.039, 6.668], [9.868, 6.897, 6.217], [5.502, 7.5, 11.634], [5.48, 0.457, 13.202], [9.535, 0.22, 5.538], [8.294, 2.97, 8.167], [0.33, 2.034, 11.903], [4.272, 9.516, 10.57], [8.001, 0.454, 6.071], [0.483, 0.132, 6.273], [3.167, 1.306, 6.094], [6.786, 10.088, 5.333], [8.024, 4.979, 6.484], [1.89, 5.167, 11.216], [5.241, 4.648, 11.889], [6.048, 3.219, 11.849], [7.524, 7.674, 7.348], [7.779, 2.079, 5.892], [0.487, 0.898, 7.72], [6.803, 8.955, 9.723], [7.436, 3.55, 12.649], [7.997, 10.326, 7.6], [5.934, 3.531, 6.874], [3.774, 6.914, 6.304], [8.082, 2.851, 9.79], [1.777, 2.229, 11.211], [1.885, 8.892, 11.72], [7.532, 3.424, 6.816], [2.242, 7.732, 14.428], [3.947, 5.738, 9.055], [5.308, 9.598, 5.944], [4.627, 8.132, 5.592], [0.841, 7.464, 6.695], [4.285, 0.281, 5.526], [8.868, 1.055, 13.131], [6.26, 9.994, 12.147], [10.073, 10.059, 11.327], [9.586, 1.031, 11.643], [4.343, 5.45, 5.84], [10.463, 6.449, 9.376], [5.908, 5.991, 11.177], [6.511, 2.91, 10.292], [1.68, 5.945, 12.577], [2.36, 3.659, 11.606], [3.024, 5.897, 10.327], [6.18, 0.6, 14.633], [1.712, 0.873, 5.461], [8.418, 4.695, 11.995], [5.301, 1.945, 12.527], [3.471, 2.914, 23.649], [4.126, 2.553, 18.116], [0.081, 2.975, 20.179], [8.672, 8.161, 25.603], [3.706, 9.949, 21.525], [9.968, 2.91, 25.231], [2.057, 8.162, 24.13], [4.72, 2.91, 25.233], [6.192, 9.91, 23.841], [6.252, 1.156, 20.139], [5.92, 1.196, 18.089], [8.721, 6.409, 23.646], [8.844, 10.116, 21.624], [8.671, 1.163, 25.603], [9.968, 6.409, 25.231], [9.97, 9.909, 25.232], [7.306, 1.16, 24.128], [1.259, 8.209, 20.218], [4.562, 5.03, 20.986], [0.316, 6.406, 13.911], [2.318, 6.316, 19.875], [8.72, 9.909, 23.646], [3.423, 8.163, 25.607], [0.8, 4.833, 20.516], [4.021, 10.162, 13.536], [3.422, 4.667, 25.607], [2.056, 4.663, 24.132], [1.0, 1.18, 20.423], [7.162, 6.863, 20.018], [0.613, 4.66, 25.654], [3.422, 1.163, 25.606], [8.672, 4.662, 25.604], [0.943, 6.412, 23.842], [-0.126, 6.82, 20.653], [8.722, 2.91, 23.645], [5.865, 8.159, 25.651], [3.461, 0.554, 17.791], [6.194, 2.91, 23.842], [5.235, 8.292, 21.858], [4.72, 9.909, 25.232], [3.686, 2.887, 21.447], [7.814, 8.208, 21.966], [5.864, 1.16, 25.654], [10.026, 1.261, 21.834], [0.943, 2.91, 23.844], [0.943, 9.912, 23.843], [7.307, 4.66, 24.128], [7.518, 1.209, 21.912], [2.055, 1.162, 24.132], [8.563, 6.186, 21.509], [8.445, 5.504, 17.438], [7.306, 8.161, 24.128], [6.392, 1.764, 16.234], [8.826, 4.811, 19.861], [4.842, 1.143, 21.706], [3.471, 9.911, 23.648], [4.719, 6.409, 25.232], [6.192, 6.41, 23.841], [3.472, 6.413, 23.647], [7.461, 4.566, 22.023], [6.765, 3.558, 17.632], [0.614, 8.161, 25.655], [0.666, 0.74, 18.275], [2.327, 1.15, 21.981], [8.894, 3.03, 21.516], [2.187, 4.299, 21.834], [6.95, 7.009, 15.409], [0.614, 1.16, 25.655], [9.592, 3.026, 17.411], [5.864, 4.659, 25.653], [5.104, 9.835, 19.936], [2.285, 8.406, 21.889], [8.264, 7.122, 16.474], [1.942, 10.192, 17.721], [7.922, 2.456, 19.685], [8.311, 3.875, 18.365], [2.632, 2.465, 19.751], [6.316, 8.384, 20.471], [3.116, 9.157, 14.835], [0.807, 4.808, 18.258], [5.12, 2.819, 19.904], [4.906, 7.413, 19.267], [9.521, 5.147, 13.064], [4.07, 4.736, 18.244], [9.104, 1.771, 14.825], [8.69, 0.576, 15.979], [1.001, 5.034, 15.509], [7.52, 9.819, 20.081], [9.83, 7.224, 15.577], [0.181, 2.488, 15.207], [4.719, 2.62, 16.202], [2.255, 2.928, 17.004], [8.902, 3.993, 10.601], [8.015, 8.431, 17.544], [10.014, 4.704, 22.031], [1.848, 10.134, 15.829], [10.257, 8.044, 13.0], [-0.081, 9.684, 20.484], [1.632, 8.468, 18.144], [2.388, 10.077, 19.89], [4.241, 8.7, 15.988], [0.813, 3.848, 16.78], [4.058, 5.883, 19.576], [7.828, 2.931, 15.184]]}, "run_times": ["melt and quench of 2 cells with the learned potential PET-MAD, 64 runs (176 atoms): 2,245 to 7,920 s each on 4 vCPUs (AMD EPYC, Intel Xeon).", "r²SCAN relaxation, 128 runs (176 atoms): 134 to 1,519 s each on 16 vCPUs (AMD EPYC, Intel Xeon).", "HSE06 single point, 4 runs (176 atoms): 613 to 1,022 s each on 16 vCPUs (AMD EPYC, Intel Xeon)."]}